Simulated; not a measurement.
{"formula": "BaAgMgCl6", "space_group": "C2", "property": "band gap", "method": {"name": "HSE06, without phonons or spin–orbit coupling", "program": "dft", "known_error": "We have no test on such magnets, and in our tests on 44 magnetic insulators of 3d metals HSE06 missed the measured gap by 0.7 eV on average."}, "notes": ["Whether the gap is direct is judged in the zone of the magnetic cell, which is twice as large as the crystal's primitive cell and folds its bands.", "The remaining notes are on the crystal's structure and ground state.", "r²SCAN+rVV10 can choose the wrong magnetic order, or give one to a crystal that really has none."], "values": {"band_gap_eV": 1.51, "gap_type": "indirect", "least_direct_gap_eV": 1.67, "sizes_of_the_largest_moments_within_atomic_spheres_μB": {"Ag": 0.43, "Cl": 0.12}}, "structure": {"cell": {"a": 6.924, "b": 10.934, "c": 6.563, "beta": 94.31}, "sites": [["Ag", "2a", 0, 0, 0], ["Ba", "2b", 0, 0.678, 0.5], ["Mg", "2a", 0, 0.3436, 0], ["Cl", "4c", 0.1192, 0.1676, 0.2273], ["Cl", "4c", 0.171, 0.4781, 0.2467], ["Cl", "4c", 0.1963, 0.8449, 0.197]], "relaxed_in": "r²SCAN+rVV10", "starting_structure": "a calculated one from the Alexandria database"}, "ground_state": {"method": "r²SCAN+rVV10", "program": "dft", "energy_above_hull_meV_per_atom": 66, "band_gap_eV": 0.56, "magnetic_order": "antiferromagnetic"}, "run_times": {"this_property": ["HSE06 single point with band energies (18 atoms, 18 k-points, bands at 5 k-points, spin-polarised): 73 s on 16 vCPUs (Intel Xeon)."]}}